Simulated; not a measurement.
{"formula": "Sr2LaMoO6", "space_group": "C2/m", "property": "infrared spectrum", "method": {"name": "r²SCAN+U (U = 2.7 eV on Mo), from the harmonic vibrations at Γ and the Born charges, with those charges from Berry phases, and with the electronic permittivity in HSE06", "program": "dft", "known_error": "In our tests of r²SCAN on 200 measured infrared and Raman lines of 41 crystals, half of the frequencies were within 1.6% and nine in ten within 7%, soft ones worst, but no intensity was compared with a measurement; none of those tests was on a magnet."}, "notes": ["In our tests HSE06's electronic permittivity was 5% below the measured one in MnO, and 7 to 25% below PBEsol+U's in four oxides.", "By symmetry, the optical modes are 7Ag + 5Bg, seen in Raman spectra alone; and 6Au + 9Bu, seen in infrared spectra alone.", "Only a few kinds of bond are examined in naming a mode's motion, so it may also stretch others.", "The magnetic order has less symmetry than the atoms, and the modes are averaged over its domains, so any splitting that it causes is left out.", "The lines are at their harmonic, transverse frequencies. Stability away from Γ wasn't calculated. Intensities are areas, averaged over directions and for a mole of the formula as it's written. A relative one has the largest as 100, and is null where symmetry forbids the line. Brackets give the direction of the field that is absorbed. Only the main shares of the kinetic energy are given.", "The remaining notes are on the crystal's structure and ground state.", "The gap in r²SCAN+U may be too narrow, but a U on Mo or W can also open a gap in a crystal that is really a metal.", "r²SCAN+U can choose the wrong magnetic order, or give one to a crystal that really has none.", "A U can give moments to a compound with one d electron that really has none, as it does the metal SrVO₃, and VO₂, whose ions really pair."], "caution": "Some of these results are doubtful; see the notes after them.", "values": {"infrared_active_lines": 15, "strongest_line_cm-1": 445, "its_intensity_km_per_mol": 2127, "total_intensity_km_per_mol": 12853, "highest_polar_longitudinal_frequency_cm-1": 718, "lines": [{"frequency_cm-1": 37, "symmetry": "Au (∥ b)", "relative_intensity": 39, "raman_active": false, "kinetic_energy": "O 72%, Sr 26%"}, {"frequency_cm-1": 89, "symmetry": "Bg", "relative_intensity": null, "raman_active": true, "kinetic_energy": "Sr 67%, O 33%"}, {"frequency_cm-1": 126, "symmetry": "Bu (⊥ b)", "relative_intensity": 14, "raman_active": false, "kinetic_energy": "La 62%, Sr 26%"}, {"frequency_cm-1": 133, "symmetry": "Ag", "relative_intensity": null, "raman_active": true, "kinetic_energy": "Sr 100%"}, {"frequency_cm-1": 141, "symmetry": "Bg", "relative_intensity": null, "raman_active": true, "kinetic_energy": "O 100%", "motion": "turns MoO₆ groups"}, {"frequency_cm-1": 148, "symmetry": "Au (∥ b)", "relative_intensity": 5, "raman_active": false, "kinetic_energy": "La 49%, Sr 32%, O 18%"}, {"frequency_cm-1": 149, "symmetry": "Bu (⊥ b)", "relative_intensity": 53, "raman_active": false, "kinetic_energy": "O 43%, Sr 38%, Mo 16%"}, {"frequency_cm-1": 153, "symmetry": "Ag", "relative_intensity": null, "raman_active": true, "kinetic_energy": "Sr 99%"}, {"frequency_cm-1": 166, "symmetry": "Bu (⊥ b)", "relative_intensity": 2, "raman_active": false, "kinetic_energy": "Sr 58%, La 33%"}, {"frequency_cm-1": 174, "symmetry": "Bg", "relative_intensity": null, "raman_active": true, "kinetic_energy": "O 68%, Sr 32%", "motion": "turns MoO₆ groups"}, {"frequency_cm-1": 198, "symmetry": "Bu (⊥ b)", "relative_intensity": 44, "raman_active": false, "kinetic_energy": "O 36%, La 31%, Mo 25%"}, {"frequency_cm-1": 219, "symmetry": "Au (∥ b)", "relative_intensity": 1, "raman_active": false, "kinetic_energy": "O 51%, Mo 31%"}, {"frequency_cm-1": 238, "symmetry": "Au (∥ b)", "relative_intensity": 10, "raman_active": false, "kinetic_energy": "O 90%", "motion": "bends MoO₆ groups"}, {"frequency_cm-1": 277, "symmetry": "Ag", "relative_intensity": null, "raman_active": true, "kinetic_energy": "O 99%", "motion": "turns MoO₆ groups"}, {"frequency_cm-1": 292, "symmetry": "Bu (⊥ b)", "relative_intensity": 43, "raman_active": false, "kinetic_energy": "O 69%, Mo 25%", "motion": "bends MoO₆ groups"}, {"frequency_cm-1": 318, "symmetry": "Bu (⊥ b)", "relative_intensity": 49, "raman_active": false, "kinetic_energy": "O 50%, Mo 42%", "motion": "bends MoO₆ groups"}, {"frequency_cm-1": 329, "symmetry": "Au (∥ b)", "relative_intensity": 37, "raman_active": false, "kinetic_energy": "O 53%, Mo 44%", "motion": "bends MoO₆ groups"}, {"frequency_cm-1": 347, "symmetry": "Bu (⊥ b)", "relative_intensity": 53, "raman_active": false, "kinetic_energy": "O 63%, Mo 35%", "motion": "bends MoO₆ groups"}, {"frequency_cm-1": 348, "symmetry": "Ag", "relative_intensity": null, "raman_active": true, "kinetic_energy": "O 100%", "motion": "bends MoO₆ groups"}, {"frequency_cm-1": 364, "symmetry": "Bg", "relative_intensity": null, "raman_active": true, "kinetic_energy": "O 99%", "motion": "bends MoO₆ groups"}, {"frequency_cm-1": 402, "symmetry": "Ag", "relative_intensity": null, "raman_active": true, "kinetic_energy": "O 100%", "motion": "bends MoO₆ groups"}, {"frequency_cm-1": 445, "symmetry": "Au (∥ b)", "relative_intensity": 100, "raman_active": false, "kinetic_energy": "O 96%", "motion": "stretches Mo–O antisymmetrically"}, {"frequency_cm-1": 465, "symmetry": "Bu (⊥ b)", "relative_intensity": 80, "raman_active": false, "kinetic_energy": "O 94%", "motion": "stretches Mo–O antisymmetrically"}, {"frequency_cm-1": 473, "symmetry": "Bu (⊥ b)", "relative_intensity": 77, "raman_active": false, "kinetic_energy": "O 97%", "motion": "stretches Mo–O antisymmetrically"}, {"frequency_cm-1": 509, "symmetry": "Ag", "relative_intensity": null, "raman_active": true, "kinetic_energy": "O 100%", "motion": "stretches Mo–O antisymmetrically"}, {"frequency_cm-1": 530, "symmetry": "Bg", "relative_intensity": null, "raman_active": true, "kinetic_energy": "O 100%", "motion": "stretches Mo–O antisymmetrically"}, {"frequency_cm-1": 750, "symmetry": "Ag", "relative_intensity": null, "raman_active": true, "kinetic_energy": "O 100%", "motion": "stretches Mo–O symmetrically"}]}, "structure": {"cell": {"a": 10.136, "b": 5.989, "c": 6.01, "beta": 124.53}, "sites": [["Sr", "4i", 0.2452, 0, 0.7202], ["La", "2a", 0, 0, 0], ["Mo", "2d", 0, 0.5, 0.5], ["O", "4i", 0.285, 0, 0.1799], ["O", "8j", 0.0621, 0.2646, 0.3349]], "relaxed_in": "r²SCAN+U (U = 2.7 eV on Mo)", "starting_structure": "a calculated one from the Alexandria database"}, "ground_state": {"method": "r²SCAN+U", "program": "dft", "energy_above_hull_meV_per_atom": 56, "magnetic_order": "antiferromagnetic"}, "notes_on_the_results": {"notes": ["The Born charges, as means over directions and each element's atoms, are 2.49 for Sr, 4.79 for La, 6.72 for Mo and −2.75 for O. A line's dipole needn't follow from the mean Born charges, since their principal values run from −5.01 to −1.57 for O.", "The polar mode at 37 cm⁻¹ is so soft that a small error in the forces would move it far.", "The remaining notes are on the crystal's structure and ground state.", "Another structure of this formula, one built by analogy with a form of Sr₂GdMoO₆, in space group P2_1/c, lies 9 meV per atom below the crystal."]}, "run_times": {"this_property": ["r²SCAN+U finite-difference Γ-point phonons with their ground state, 2 runs (20 atoms, spin-polarised): 27 min (80 k-points) and 28 min (288 k-points) on 16 vCPUs.", "r²SCAN+U single point with Berry-phase polarisation, 31 runs (20 atoms, 210 k-points, spin-polarised): 61 s to 3.3 min each on 16 vCPUs, summing to 76 min.", "HSE06 single point (20 atoms, 36 k-points, spin-polarised): 15 min on 16 vCPUs (Intel Xeon).", "HSE06 DFPT permittivity and Born charges with their ground state (20 atoms, 36 k-points, further k-points of its own for the field's response, spin-polarised): 15 min on 32 vCPUs (Intel Xeon).", "Together these used 47 vCPU-hours."]}}